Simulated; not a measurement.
{"material": "amorphous Ti₉₀Ge₁₀ oxide", "nominal_atomic_percent": {"Ge": 3.33, "O": 66.67, "Ti": 30.0}, "how_its_cells_were_made": "The learned potential PET-MAD-S 1.6 cooled 6 melts of about 100 atoms (starting temperature 2700 to 3300 K) at 60 to 73 K/ps, with its pressure corrected to DFT's, to 45% of their starting temperature, and then to 300 K in a few ps. VASP, in r²SCAN+rVV10 without spin, then relaxed each glass's atoms and volume at 0 K. Springs kept the hot anions from pairing. So fast a quench leaves more disorder than a real glass has, and the composition may really crystallise or unmix.", "cell": "Number 2 of 6. One cell's values scatter about the glass's.", "atoms_in_the_cell": {"Ge": 4, "O": 68, "Ti": 30}, "structure": {"method": "A learned potential's quench, last relaxed in r²SCAN+rVV10 by our DFT code.", "cubic_cell_side_angstrom": 10.481, "positions_angstrom": {"Ge": [[7.75, 3.93, 2.48], [2.41, 9.08, 2.27], [8.28, 8.79, 0.86], [9.34, 0.41, 8.67]], "O": [[7.87, 9.7, 4.48], [5.99, 0.89, 3.38], [7.39, 10.24, 1.38], [10.0, 3.98, 8.76], [0.75, 3.84, 0.81], [7.75, 7.85, 9.99], [5.93, 5.59, 5.57], [9.88, 7.79, 5.65], [0.66, 6.98, 0.46], [2.92, 1.81, 1.11], [1.03, 6.55, 4.03], [6.72, 4.91, 1.48], [1.65, 3.78, 6.47], [8.57, 5.91, 7.35], [3.42, 4.64, 4.75], [7.64, 0.6, 9.25], [7.5, 3.63, 7.02], [9.46, 3.99, 5.47], [8.59, 6.1, 4.48], [5.38, 10.33, 7.46], [9.6, 10.36, 2.54], [4.35, 3.57, 10.46], [2.52, 8.02, 9.01], [0.59, 10.3, 8.43], [3.64, 7.38, 4.54], [7.87, 2.25, 1.89], [5.84, 7.72, 1.29], [1.76, 6.82, 6.52], [7.19, 3.25, 9.76], [4.65, 5.9, 10.32], [8.85, 5.46, 10.33], [10.29, 7.65, 8.49], [6.98, 1.23, 6.14], [7.15, 3.84, 4.17], [1.62, 5.38, 9.01], [1.2, 1.61, 5.21], [3.37, 0.15, 9.18], [5.19, 8.6, 9.38], [2.99, 7.43, 2.1], [2.91, 4.71, 1.95], [5.34, 9.28, 5.34], [4.86, 2.87, 5.46], [9.01, 1.52, 4.37], [2.15, 2.44, 8.99], [2.46, 9.35, 6.57], [1.29, 4.0, 3.7], [6.52, 5.65, 8.78], [0.78, 1.57, 2.5], [1.58, 9.7, 0.85], [8.61, 7.88, 2.34], [4.99, 2.48, 8.4], [3.21, 1.42, 6.56], [8.53, 9.61, 7.5], [3.14, 2.03, 3.56], [9.73, 9.41, 0.04], [7.22, 7.87, 6.26], [1.43, 9.34, 3.69], [4.76, 5.82, 3.01], [3.87, 4.91, 7.82], [9.39, 4.53, 2.6], [5.34, 1.3, 0.59], [0.25, 9.97, 5.68], [4.03, 9.77, 2.49], [6.32, 7.6, 3.82], [5.1, 3.27, 2.61], [9.6, 1.65, 7.33], [4.33, 7.47, 7.24], [9.82, 1.41, 10.24]], "Ti": [[1.84, 3.12, 2.07], [6.87, 9.78, 6.23], [10.25, 4.99, 4.13], [2.8, 6.48, 7.9], [7.1, 1.59, 0.15], [4.5, 1.41, 2.43], [0.17, 5.28, 10.34], [8.19, 4.56, 8.91], [4.83, 4.8, 1.38], [0.11, 0.49, 1.08], [3.65, 1.83, 9.89], [7.75, 5.14, 5.89], [1.22, 8.18, 5.35], [2.75, 2.81, 5.26], [1.47, 0.34, 6.81], [8.1, 7.85, 4.06], [8.53, 2.35, 6.08], [5.09, 1.6, 6.85], [8.99, 7.78, 7.24], [5.25, 4.27, 4.31], [7.74, 0.59, 3.11], [5.11, 4.41, 8.97], [0.82, 8.36, 9.81], [6.03, 7.18, 9.97], [2.71, 5.82, 3.48], [1.25, 3.75, 8.17], [3.97, 9.24, 8.24], [5.16, 7.49, 5.59], [0.15, 0.56, 4.1], [4.86, 7.89, 2.7]]}}, "density": {"method": "The volume that VASP's r²SCAN+rVV10 gave after the learned potential's quench.", "known_error": "It was 4% from the measured density (root mean square) in 45 oxide glasses and dense films.", "g_per_cm3": 4.06}, "thermal_conductivity": {"method": "Calculated by the harmonic theory of Allen and Feldman, in r²SCAN+rVV10 without spin, by our plane-wave PAW DFT code. That relaxed the cell's atoms again at its volume, to 0.003 eV/Å, and found its force constants by perturbation theory, at 500 eV and Γ. They were interpolated to 4×4×4 wavevectors, with the long-ranged forces of the Born charges. A mode's diffusivity sums its couplings to the others by the heat flux, and we gave that sum's delta function a Gaussian's standard deviation of 1.2 meV, which is four spacings of the lower half of the modes. The modes have Bose–Einstein statistics, and the structure is frozen at every temperature. Anharmonicity, the long free paths of sound waves, any electrons' heat and a film's interfaces are left out.", "known_error": "It usually reads low, and it failed its check on films. For about 55 bulk oxide glasses at room temperature, it gave a median 0.8 of the measured value, and 0.65 to 1.1 for eight in ten. About a quarter of those were measured as diffusivities, which we multiplied by our own heat capacities. For 19 oxide and nitride films the median was 0.8 too, but that range was 0.5 to 1.6, and it predicted the changes between one laboratory's films no better than assuming none. In–Zn and In–Ga–Zn oxides read 0.45 to 0.75, and no oxide of Hf or Zr could be checked. Other temperatures are nearly unchecked, and the cold values can be much lower still, as Si₃N₄'s was at 100 K.", "at_300_k_w_per_m_k": 1.15, "along_x_y_and_z_at_300_k_w_per_m_k": [1.16, 1.21, 1.09], "by_temperature_w_per_m_k": {"100 K": 0.516, "150 K": 0.757, "200 K": 0.934, "250 K": 1.06, "300 K": 1.15, "400 K": 1.27, "500 K": 1.34, "600 K": 1.38}}, "dielectric_response": {"method": "Perturbation theory in r²SCAN+rVV10 by our DFT code, on a shifted 2×2×2 mesh, with the ions' part from the harmonic modes at Γ. One soft mode can dominate that part in a cell.", "known_error": "These weren't themselves checked against measurements. In 356 oxide cells both constants were a median 2% above those of a method in VASP, whose static constant erred by about 25% against measured oxides. That one was 1.6 to 1.8 times too high for five of nine films with much La or Zr, and only 0.4 to 0.6 of the four highest measured constants, those of Nb₂O₅, SrTa₂O₆, LaLuO₃ and a bismuth borate.", "electronic_dielectric_constant": 5.39, "static_dielectric_constant": 28.1, "mean_born_charges_e": {"Ge": 4.15, "O": -2.59, "Ti": 5.32}}, "run_times": ["r²SCAN+rVV10 relaxation, perturbation theory with a field and Allen–Feldman sums in our DFT code (102 atoms): 633 s on 16 vCPUs (AMD EPYC)."]}